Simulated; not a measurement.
{"formula": "BiPdSe", "space_group": "P3m1", "property": "electric field gradients and quadrupole couplings", "method": {"name": "r²SCAN", "program": "dft", "known_error": "In our tests on 74 crystals, 83 quadrupole couplings of various elements lay typically 10% from the measured ones, and within 25% four times in five, though small ones can be far off."}, "notes": ["The gradients are for atoms at rest. Vzz is the tensor's principal value of largest size. A coupling is the size of eQVzz/h, for the isotope's tabulated quadrupole moment Q (Stone, IAEA, INDC(NDS)-0833, 2021, and for Bi arXiv:2503.19488). The gradients are calculated with harder PAW data than usual, which can change the gradients at elements other than Bi by about a tenth.", "Spin–orbit coupling is left out, which can move the gradients at and beside Bi. In our tests it moved some heavy elements' by next to nothing, and Bi's in Bi₂Se₃ by over half."], "caution": "Some of these results are doubtful; see the notes after them.", "values": {"sites": {"Bi": {"Vzz_1e21_V_per_m2": 33.4, "asymmetry": 0.0, "Vzz_axis": "along c", "isotope": "209Bi", "quadrupole_coupling_size_MHz": 341, "highest_NQR_line_MHz": 56.8}, "Pd": {"Vzz_1e21_V_per_m2": null}, "Se": {"Vzz_1e21_V_per_m2": 7.27, "asymmetry": 0.0}}}, "structure": {"cell": {"a": 4.031, "c": 4.923}, "sites": [["Bi", "1a", 0, 0, 0], ["Pd", "1b", "1/3", "2/3", 0.295], ["Se", "1c", "2/3", "1/3", 0.5296]], "relaxed_in": "r²SCAN", "starting_structure": "a calculated one from the Alexandria database"}, "ground_state": {"method": "r²SCAN", "program": "dft", "energy_above_hull_meV_per_atom": 97, "magnetic_order": "none"}, "notes_on_the_results": {"notes": ["In 10²¹ V/m², Vzz comes out as +3.22 (asymmetry 0.00) at Pd. That isn't given as a value, since it's what is left of large parts that cancel, on which our codes have disagreed.", "By Löwdin's projections, Bi's p orbital along the axis of Vzz holds 0.85 electrons, and the two across it 0.98 each on average. These counts move charge from anions to cations, so they compare only between sites with like neighbours, and to about 0.03 electron. In our tests an imbalance of under 0.2 electron followed the gradient poorly.", "At Se, a coarser mesh of k-points may change the gradient by up to a quarter, or by 0.04 × 10²¹ V/m² where it is small.", "The remaining notes are on the crystal's structure and ground state.", "The crystal lies 97 meV per atom above another structure of this formula, one from the Materials Project in space group P2_13."]}, "run_times": {"this_property": ["r²SCAN single point with electric field gradients (3 atoms, 17,664 k-points, 800 eV cutoff): 62 s on 16 vCPUs (Intel Xeon).", "r²SCAN single point with electric field gradients (3 atoms, 6,174 k-points, 800 eV cutoff): 86 s on 4 vCPUs (Intel Xeon).", "r²SCAN single point (3 atoms, 3,888 k-points): 49 s on 4 vCPUs (Intel Xeon).", "Together these used 26 vCPU-minutes."]}}